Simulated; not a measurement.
{"formula": "C24H28Nd2O26", "space_group": "P-1", "property": "refractive index and optical absorption", "method": {"name": "r²SCAN+rVV10 by independent particles, moved to HSE06's gap, without excitons, local fields, phonons or spin–orbit coupling", "program": "our DFT code", "known_error": "We have no test with 4f electrons held in the core, and in our tests on 54 other crystals with direct gaps over 1.2 eV, it missed the refractive index measured below the gap by 3% on average."}, "notes": ["Local fields would lower the index and the absorption most for light polarised perpendicular to its layers. In our tests on four layered semiconductors, that index less the one within the layers was 0.2 to 0.6 too high, so a large birefringence may be half the real one, and a small one many times too small or of the wrong sign. The 4f electrons of Nd are held in the core, so every transition from or to them is missing, and the real crystal can absorb light below these onsets.", "The onsets share the error of HSE06's gap. In our tests on six semiconductors with 4f electrons in the core, HSE06's gap was narrower than the measured one, mostly an edge of absorption, by 0.35 eV on average and by up to 0.6.", "Coordinates of k are in the reciprocal axes of the conventional cell.", "The remaining notes are on the crystal's structure and ground state.", "Nd is calculated as trivalent, with its 4f electrons held in the core, so their moment and levels are left out. Its PAW file is pslibrary's, regenerated with an added f projector that was set by agreement with VASP.", "The gap in r²SCAN+rVV10 is usually too narrow, but the 4f levels that are left out, above all Pr's and Tb's, can really lie inside a wide gap, and make the real one narrower still."], "structure": {"cell": {"a": 7.926, "b": 9.677, "c": 10.846, "alpha": 74.76, "beta": 74.22, "gamma": 75.6}, "sites": [["Nd", "2i", 0.0429, 0.297, 0.1421], ["H", "2i", 0.0225, 1.017, 0.7427], ["H", "2i", -0.0129, 0.4605, 0.7204], ["H", "2i", 0.0869, 0.1452, 0.5188], ["H", "2i", 0.1449, 0.9734, 0.1398], ["H", "2i", 0.1843, 0.7705, 0.5399], ["H", "2i", 0.2398, 0.79, 0.9691], ["H", "2i", 0.2296, 0.5566, 0.0878], ["H", "2i", 0.2607, 0.4547, 0.4095], ["H", "2i", 0.3186, 0.6639, 0.89], ["H", "2i", 0.3099, 0.0248, 0.9521], ["H", "2i", 0.3326, 0.4379, 0.1905], ["H", "2i", 0.3695, 0.9649, 0.7381], ["H", "2i", 0.4627, 0.8923, 0.9344], ["H", "2i", 0.447, 0.7866, 0.2201], ["C", "2i", 0.2154, 0.3299, 0.8592], ["C", "2i", 0.2272, 0.4047, 0.6164], ["C", "2i", 0.2785, 0.1394, 0.3157], ["C", "2i", 0.3107, 0.3346, 0.7215], ["C", "2i", 0.3171, 0.0481, 0.5464], ["C", "2i", 0.327, 0.4033, 0.4897], ["C", "2i", 0.3914, 0.6594, 0.6716], ["C", "2i", 0.3915, 0.0675, 0.4107], ["C", "2i", 0.4077, 0.7264, 0.4289], ["C", "2i", 0.4265, 0.9806, 0.6337], ["C", "2i", 0.4922, 0.6601, 0.5351], ["C", "2i", 0.4904, 0.2679, 0.698], ["O", "2i", 0.0333, 0.0357, 0.171], ["O", "2i", 0.0537, 0.4707, 0.63], ["O", "2i", 0.1112, 0.4431, 0.8948], ["O", "2i", 0.1149, 0.1942, 0.3592], ["O", "2i", 0.1414, 0.0936, 0.595], ["O", "2i", 0.2145, 0.6986, 0.9592], ["O", "2i", 0.223, 0.7093, 0.6885], ["O", "2i", 0.2389, 0.2135, 0.9441], ["O", "2i", 0.2216, 0.4673, 0.1575], ["O", "2i", 0.2332, 0.7873, 0.444], ["O", "2i", 0.3379, 0.1501, 0.1936], ["O", "2i", 0.3412, 0.9194, 0.9845], ["O", "2i", 0.4676, 0.6136, 0.7665]], "relaxed_in": "r²SCAN+rVV10", "starting_structure": "a measured one from the Crystallography Open Database"}, "values": {"refractive_index_at_long_wavelengths": 1.76, "electronic_permittivity": 3.1, "refractive_index_at_589_nm": 1.84, "refractive_index_at_589_nm_by_polarisation": {"at 18° from b": 1.55, "at 34° from a": 1.92, "nearly perpendicular to the ab plane": 2.01}, "birefringence_at_long_wavelengths": 0.357, "birefringence_at_589_nm": 0.458, "abbe_number": 9.3, "onset_of_direct_absorption_at_1_per_μm_eV": 2.91, "onset_above_band_gap_eV": 0.01, "onset_of_direct_absorption_at_10_per_μm_eV": 3.03, "direct_absorption_at_589_nm_per_μm": 0, "efficiency_of_an_ideal_solar_cell_0.5_μm_thick_by_direct_absorption_percent": 5.5}, "ground_state": {"method": "r²SCAN+rVV10", "program": "our DFT code", "energy_above_hull_meV_per_atom": 114, "magnetic_order_without_4f_moments": "none"}, "notes_on_the_results": {"notes": ["Every transition is moved up by 0.75 eV, which makes the least direct gap 2.91 eV, as in HSE06. That is also its band gap, to within 0.02 eV.", "The transition across r²SCAN+rVV10's least direct gap, at the zone-boundary point k = (0.5, 0, 0), is weak: its Kane energy 2|p|²/m is 0.10 eV, as a mean over polarisations. The first transition at that point whose mean Kane energy is 1 eV or more lies 1.93 eV higher.", "Some polarisation reaches 1 per μm at 2.91 eV, and at 3.47 eV all of them do, a spread of 0.56 eV. The first polarisation lies at 29° from b and the last at 29° from b, 5° apart.", "Up to 10 eV, the mean ε₂, smoothed by 0.1 eV, has 6 peaks, of which the lowest in energy and the most prominent are 1.5 at 3.1 eV, 1.7 at 3.5 eV, 2.6 at 4.9 eV and 1.9 at 6.8 eV.", "Sunlight (AM1.5G) offers 2.5 mA/cm² above the band gap of 2.89 eV, of which a film 500 nm thick on a mirror, with no reflection at its front, absorbs 2.3. With only the radiative loss of a perfect absorber with that gap, a film's efficiency would be 5.5%."]}, "run_times": {"this_property": ["Our DFT code, HSE06 single point with band energies (80 atoms, 12 k-points, bands at 6 k-points): 10 min on 32 vCPUs (AMD EPYC).", "Our DFT code, r²SCAN+rVV10 single point with independent-particle optics (80 atoms, 24 k-points, 348 bands, k·p interpolation between the k-points): 69 s on 16 vCPUs (AMD EPYC).", "Our DFT code, r²SCAN+rVV10 single point with independent-particle optics (80 atoms, 24 k-points, 1 k-point for the optics, 112 empty bands): 68 s on 16 vCPUs (AMD EPYC).", "Together these used 6.0 vCPU-hours."]}}